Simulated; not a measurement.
{"formula": "K3PrDy2S6", "space_group": "C2/m", "property": "relaxed structure and formation energy", "method": {"name": "r²SCAN+rVV10", "program": "our DFT code"}, "notes": ["A learned potential took the relaxation's first steps, and DFT finished it. No distortion of lower symmetry was looked for, except any that an order of spins or orbitals brings, so the crystal may be unstable against one.", "The hull is built from a list of measured and predicted phases of these elements, in the same method. Most of those were relaxed by a learned potential and then loosely by DFT, which in a few left the potential's cell as it was.", "A label such as K1 counts that element's sites, in the structure's order.", "The formation energy is relative to bcc K, double hcp Pr, hcp Dy (taken without spin, though weak 5d moments would lower that metal by about 20 meV per atom in r²SCAN with 4f frozen) and orthorhombic S₈.", "Our list of phases has no other structure of this formula, so none was compared.", "Pr and Dy are calculated as trivalent, with their 4f electrons held in the core, so those moments and levels are left out. Their PAW files are pslibrary's, regenerated with an added f projector that was set by agreement with VASP.", "Holding 4f in the core leaves false steps in formation energy from one lanthanide to the next. The energy above the hull mostly cancels these steps. A frozen 4f shell overstates the lanthanides' contraction. In our r²SCAN tests against measured cells, insulators' volumes were typically 2% too large with Pr or Nd and 1 to 2% too small with Dy to Tm, against 0.5% too large with Y, La or Lu.", "The gap in r²SCAN+rVV10 is usually too narrow, but the 4f levels that are left out, above all Pr's and Tb's, can really lie inside a wide gap, and make the real one narrower still."], "structure": {"cell": {"a": 7.067, "b": 12.242, "c": 7.65, "beta": 107.96}, "sites": [["K", "2a", 0, 0, 0], ["K", "4g", 0, 0.335, 0], ["Pr", "2d", 0, 0.5, 0.5], ["Dy", "4h", 0, 0.1669, 0.5], ["S", "4i", 0.2246, 0, 0.7065], ["S", "8j", 0.2411, 0.3279, 0.7068]], "relaxed_in": "r²SCAN+rVV10", "before_relaxation": {"source": "a calculated one from the Alexandria database", "space_group": "C2/m", "cell": {"a": 7.121, "b": 12.335, "c": 7.758, "beta": 107.83}, "sites": [["K", "2a", 0, 0, 0], ["K", "4g", 0, 0.3344, 0], ["Pr", "2d", 0, 0.5, 0.5], ["Dy", "4h", 0, 0.1668, 0.5], ["S", "4i", 0.2245, 0, 0.7039], ["S", "8j", 0.2397, 0.3283, 0.7038]]}}, "values": {"formation_energy_eV_per_atom": -2.177, "energy_above_hull_meV_per_atom": 5, "band_gap_eV": 2.58, "gap_is_direct": false, "least_direct_gap_eV": 2.93, "density_g_per_cm3": 4.09, "volume_Å3_per_atom": 26.23, "magnetic_order_without_4f_moments": "none", "dimensions_of_bonding": 3, "is_polar": false, "nearest_neighbours_Å": {"Dy–S": 2.76, "Pr–S": 2.86, "K–S": 3.12}, "neighbours": {"K1": "6 S (2 at 3.12 and 4 at 3.21 Å) [KS₆ octahedron, angles 79 to 101°]", "K2": "6 S (2 at 3.13, 2 at 3.20 and 2 at 3.21 Å) [KS₆ octahedron, angles 79 to 102°]", "Pr": "6 S at 2.86 Å [PrS₆ octahedron, angles 85 to 95°]", "Dy": "6 S at 2.76 Å [DyS₆ octahedron, angles 85 to 93°]", "S1": "2 Dy at 2.76 Å, 1 Pr at 2.86 Å and 3 K (1 at 3.12 and 2 at 3.20 Å)", "S2": "2 Dy at 2.76 Å, 1 Pr at 2.86 Å and 3 K (1 at 3.13 and 2 at 3.21 Å)"}, "lowest_mixture_of_other_formulas": [{"formula": "KDyS2", "space_group": "R-3m", "share_of_atoms": 0.667, "formation_energy_eV_per_atom": -2.206, "structure_is_from": "the Materials Project"}, {"formula": "KPrS2", "space_group": "R-3m", "share_of_atoms": 0.333, "formation_energy_eV_per_atom": -2.134, "structure_is_from": "the Materials Project"}], "energy_above_that_mixture_meV_per_atom": 5}, "notes_on_the_results": {"notes": ["Through its 6 S, Pr shares edges with 6 Dy. Through its 6 S, Dy shares edges with 3 Pr and 3 Dy. That count leaves out K.", "No moments survive from a start with parallel spins.", "The band gap is indirect, from Γ to the zone-boundary point k = (0, 1, 0). The least direct gap lies at the zone-boundary point k = (0.5, 0.5, −0.5). Here k is in the reciprocal axes of the conventional cell."], "on_the_method": {"known_error": "On compounds with a large volume per atom in our tests, it missed measured formation enthalpies by 0.06 eV per atom and volumes by 1.7% on average. Its competing phases and elements may have used any of our builds. Put on one zero, their energies agreed within 0.13 meV per atom in nine of ten, but about one magnetic run in fifty ended in another state."}}, "run_times": {"relaxation_and_ground_state": ["The learned potential PET-OMat, first guess at the structure, which DFT may not use (12 atoms): 8 s on 4 vCPUs (AMD EPYC).", "Our DFT code, r²SCAN+rVV10 single point (12 atoms, 30 k-points, spin-polarised): 34 s on 4 vCPUs (Intel Xeon).", "Our DFT code, r²SCAN+rVV10 single point (12 atoms, 135 k-points): 9 s on 16 vCPUs (Intel Xeon).", "Our DFT code, r²SCAN+rVV10 relaxation (12 atoms, 30 k-points, 5 steps): 7 s on 16 vCPUs (Intel Xeon).", "Our DFT code, r²SCAN+rVV10 single point with band energies (12 atoms, 40 k-points, bands at 77 k-points): 10 s on 16 vCPUs (Intel Xeon).", "Our DFT code, r²SCAN+rVV10 single point with band energies, 2 runs (12 atoms, 40 k-points): 13 s (bands at 10 k-points) and 27 s (bands at 18 k-points) on 4 vCPUs (Intel Xeon).", "Together these used 12 vCPU-minutes."]}}